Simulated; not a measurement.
{"material": "amorphous Ni₅₄Ta₄₀P₆", "nominal_atomic_percent": {"Ni": 54.0, "P": 6.0, "Ta": 40.0}, "how_its_cells_were_made": "The learned potential PET-MAD-S 1.6 cooled 6 melts of about 100 atoms (starting temperature 2400 to 2600 K) at 27 to 28 K/ps, with its pressure corrected to DFT's, to 45% of their starting temperature, and then to 300 K in a few ps. VASP, in r²SCAN at one k-point, without spin, then relaxed each glass's atoms and volume at 0 K. So fast a quench leaves more disorder than a real glass has, and the composition may really crystallise or unmix.", "cell": "Number 2 of 6. One cell's values scatter about the glass's.", "atoms_in_the_cell": {"Ni": 54, "P": 6, "Ta": 40}, "structure": {"method": "A learned potential's quench, relaxed in r²SCAN by VASP.", "cubic_cell_side_angstrom": 11.071, "positions_angstrom": {"Ni": [[8.62, 2.9, 5.58], [3.1, 9.92, 2.45], [5.94, 10.56, 10.55], [8.63, 1.0, 8.59], [2.14, 0.12, 9.85], [10.5, 4.43, 1.28], [7.01, 9.41, 1.2], [9.04, 6.01, 2.28], [2.49, 3.44, 4.54], [2.51, 0.05, 7.36], [3.76, 3.96, 6.61], [2.17, 2.52, 0.04], [3.68, 10.39, 4.8], [9.54, 3.95, 3.58], [1.4, 9.53, 4.21], [4.68, 0.54, 8.66], [6.14, 7.87, 7.78], [5.01, 6.81, 9.83], [6.75, 0.7, 1.64], [6.31, 3.7, 6.01], [1.25, 3.94, 7.32], [6.84, 1.47, 6.9], [4.64, 9.67, 6.81], [0.63, 2.06, 9.33], [6.88, 8.48, 10.07], [0.5, 7.36, 5.12], [0.41, 0.38, 5.98], [8.15, 8.79, 6.43], [10.74, 7.99, 2.75], [2.28, 8.9, 6.42], [4.5, 1.07, 3.1], [10.19, 9.56, 4.69], [5.34, 2.82, 8.14], [10.82, 10.97, 8.68], [4.03, 6.05, 1.0], [7.44, 6.07, 6.33], [10.95, 0.88, 0.05], [9.57, 7.06, 7.14], [6.38, 10.62, 5.4], [10.1, 4.93, 8.43], [4.85, 3.38, 4.22], [5.14, 6.83, 3.01], [1.88, 0.53, 1.34], [7.3, 7.71, 2.86], [1.9, 4.91, 1.2], [9.12, 5.38, 10.76], [0.28, 3.05, 5.01], [0.11, 6.63, 0.81], [4.86, 5.67, 5.23], [9.06, 9.21, 8.81], [3.27, 5.41, 3.26], [2.24, 5.6, 5.5], [5.43, 4.5, 2.19], [1.6, 8.99, 8.77]], "P": [[3.01, 5.02, 8.56], [5.57, 2.48, 1.43], [7.11, 4.37, 10.23], [9.02, 1.17, 1.7], [1.94, 2.03, 6.31], [2.65, 9.52, 0.28]], "Ta": [[6.62, 1.89, 10.05], [8.17, 10.11, 3.37], [1.14, 6.51, 7.48], [7.9, 6.56, 8.97], [10.87, 10.47, 2.3], [0.84, 4.57, 10.08], [5.62, 5.18, 7.97], [9.47, 2.81, 10.38], [9.9, 1.31, 4.08], [6.77, 10.29, 8.18], [4.79, 8.41, 0.77], [4.37, 4.06, 10.59], [6.1, 7.91, 5.22], [1.97, 0.9, 3.91], [3.27, 7.76, 4.44], [10.61, 7.21, 9.52], [2.06, 7.58, 1.99], [4.47, 1.48, 6.01], [0.64, 5.3, 3.44], [3.83, 7.15, 7.21], [0.23, 9.43, 10.88], [6.87, 1.73, 4.11], [7.97, 3.63, 7.92], [0.33, 2.43, 2.03], [7.96, 3.54, 1.59], [2.99, 2.38, 8.68], [4.09, 9.29, 9.18], [2.4, 7.01, 10.25], [10.43, 2.28, 7.36], [4.12, 0.8, 0.28], [3.21, 3.1, 2.23], [8.98, 8.03, 0.75], [9.07, 7.3, 4.49], [6.7, 6.2, 0.85], [10.05, 4.98, 5.96], [5.41, 9.79, 3.15], [10.96, 9.17, 7.0], [7.14, 5.08, 3.96], [8.62, 10.75, 10.79], [8.77, 0.07, 6.22]]}}, "density": {"method": "The volume that VASP's r²SCAN gave after the learned potential's quench.", "known_error": "Against 31 measured amorphous metals it was 3% high on average, and its root-mean-square error in a change was 9%.", "g_per_cm3": 13.0}, "resistivity": {"method": "Calculated by the Kubo–Greenwood formula, in r²SCAN without spin, by our plane-wave PAW DFT code, at 500 eV on a shifted 3×3×3 mesh. The formula's delta function is broadened to a half-width of 0.1 eV at 1/e of its height. The conductivity is averaged over the axes. The structure is VASP's relaxed one, with no thermal motion, so the temperature enters only by the Fermi function. Spin–orbit coupling, localisation beyond the cell, and a real sample's impurities, voids and surfaces are left out.", "known_error": "It narrowly missed our bar on 93 measured amorphous metals with under 40% of Mn, Fe and Co. It was about 10% low on average, and the root-mean-square error of the logarithm was 26% (32% among films), against 53% for one constant. By a split made afterwards, the 71 that are based on transition metals give 21% against 28%, with 83% of clearly different pairs in the right order, where our bar is 85%. All ten that measure over 300 µΩ cm came out at 0.4 to 0.7 of that. Only one of the 93 held nitrogen, and none was a boride or phosphide of an early transition metal.", "cautions": ["Some of these results are doubtful; see the notes after them."], "at_300_k_microohm_cm": 181.0, "at_other_broadenings_microohm_cm": {"0.05 eV": 187.0, "0.2 eV": 171.0, "0.4 eV": 160.0}, "notes_on_the_results": {"cautions": ["In this cell, the program found no broadening at which the conductivity is level at 300 K.", "Among the checked alloys that were calculated at 100 to 200 µΩ cm, one constant did as well as this method (22%), so a small difference from another such alloy may not be real."]}}, "density_of_states": {"method": "Our sums over the same levels, in r²SCAN without spin, by our plane-wave PAW DFT code, each broadened by exp(−x²/s²) with s = 0.15 eV, and counting both spins.", "known_error": "It wasn't checked against measurements. A measured Sommerfeld coefficient is larger than the bare one, by the electrons' coupling to vibrations and spins.", "at_the_fermi_level_per_ev_and_atom": 0.78}, "run_times": ["r²SCAN ground state and Kubo–Greenwood sums in our DFT code (100 atoms): 342 s on 16 vCPUs (AMD EPYC)."]}